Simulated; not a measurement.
{"material": "amorphous SiO₂/largely crystalline HfO₂ with an oxide layer of 75% In and 25% V", "family": "dipole layers between amorphous silica and largely crystalline hafnia", "design": {"dopant": "In", "codopant": "V", "share": 25}, "added_cations_1e14_per_cm2": {"In": 5.44, "V": 1.81}, "method": "Learned potentials made this structure. NEP89 quenched the two films, and PET-MAD relaxed them, and then, with every mass set to 25 u, melted the middle of the stack at 5000 K, held it at 3200 K for 4.5 ps, cooled it to 1400 K in 9 ps and then to 100 K, and relaxed it. r²SCAN at 500 eV (PAW, Γ point, dipole correction) then relaxed it for up to 12 steps, towards 0.12 eV/Å. Atoms tagged 0 stayed where the potentials put them, and those tagged 2 moved as one body. The undoped stacks' and crystalline oxides' values were calculated beforehand in the DFT code, with the same PAW files. A threshold shift is the vacuum step of a blank, which is the same stack with a layer of HfO₂, less this stack's.", "check_against_measurements": "This method missed its check: for six elements, differences between mean shifts were 0.32 V off, where 0.25 was allowed and predicting no change gives 0.44. That supports a large change's direction, and not its size. The other quantities are unchecked. No measured shift was compared for In. No measured shift was compared for V.", "limits": "There is no silicon channel, gate metal or fixed charge, and the layer was put at the interface by hand. The potentials have no explicit long-range electrostatics. PET-MAD's energies favour large dipoles more than r²SCAN's do, so it probably exaggerates differences between layers. The slab's free faces can set its gap. The melt's height is fixed by an assumed volume for each oxide, which the added thickness mostly repeats.", "note": "This is one small glass. Its step scatters from glass to glass by 0.6 to 1.2 V, depending on the layer, so only the mean of many is a prediction. A state's shares are as the DFT code divides it among the atoms, and another division would give other shares.", "zero_of_the_shifts": "The blank only adds HfO₂ to HfO₂, which should shift nothing, yet its vacuum step lies 0.26 ± 0.05 V from that of the stack with no layer, for an unknown cause. So the zero of these shifts is unsure by about that much, and those from the blank were mostly more negative than the measured ones. This layer's mean shift is negative from the blank and positive from the stack with no layer, so the calculation doesn't show which way it moves a threshold.", "threshold_shift_of_all_cells_V": {"mean": -0.093, "standard_error": 0.066, "cells": 123, "mean_from_the_stack_with_no_layer": 0.174}, "r2SCAN": {"vacuum_step_hafnia_less_silica_eV": -0.28, "slab_gap_eV": 2.026, "highest_filled_state_shares": {"O": 0.96, "Si": 0.02, "Hf": 0.0, "In": 0.02, "V": 0.0}, "lowest_empty_state_shares": {"O": 0.26, "Si": 0.02, "Hf": 0.0, "In": 0.01, "V": 0.71}, "threshold_shift_V": -1.365, "largest_force_left_eV_per_angstrom": 0.265, "dopants": {"In": {"effective_coordination_number": 4.72, "oxygen_bond_angstrom": 2.113, "share_of_its_oxygens_on_Si": 0.29, "share_of_its_oxygens_on_Hf": 0.67}, "V": {"effective_coordination_number": 4.36, "oxygen_bond_angstrom": 1.75, "share_of_its_oxygens_on_Si": 0.44, "share_of_its_oxygens_on_Hf": 0.33}}, "Si_O_Si_bridges": 40, "oxygens_on_one_Si": 15, "O_O_bonds": 0}, "structure_from_the_learned_potentials": {"cell_angstrom": [10.5, 10.5, 29.0], "elements": "O O O O O O Si Si Si O O O Si O Si Si Si Si O O O O O Si O O O Si O O Si O O O Si O O O Si O O Si O O O O O Si Si O Si O O O O O Si O O Si O Si O Si Si Si O O Si O O O O Hf Hf O Hf Hf O O Hf O O O Hf O O O O O O O Hf O Hf O O O O O Hf Hf O O O Hf Hf Hf O Hf O Hf O O O Hf O Hf O O O O O Hf O O O O O Hf O O Hf O Hf O O O Hf O O Hf Hf O O In O In In O O V V In O O O In O O O In O O O O", "tags": "1100110000001101000110000111010110110110110000010000101110000101010101111222211212222121212221212122212221121111211212122121111222121111111122121111111111111111111111", "positions_angstrom": [[1.045, 9.313, 12.106], [1.655, 4.102, 13.605], [2.245, 6.961, 5.82], [9.739, 0.756, 5.034], [2.786, 2.353, 11.039], [6.726, 10.074, 10.284], [4.377, 3.445, 6.602], [8.325, 4.834, 6.382], [2.793, 5.748, 6.749], [3.972, 4.904, 5.97], [1.731, 2.239, 8.672], [9.006, 8.667, 5.362], [6.251, 5.652, 15.405], [5.319, 4.532, 14.555], [6.05, 4.673, 8.61], [7.545, 0.213, 11.595], [5.438, 9.182, 6.438], [8.047, 7.608, 6.159], [8.058, 1.578, 6.805], [1.211, 1.552, 13.952], [3.779, 7.821, 10.461], [2.16, 9.079, 7.571], [0.265, 2.458, 6.61], [9.608, 6.411, 8.393], [4.755, 3.789, 8.162], [6.879, 3.919, 9.743], [2.471, 6.608, 12.844], [0.106, 10.183, 11.089], [3.973, 8.956, 5.763], [0.443, 1.258, 10.836], [6.451, 1.424, 6.682], [5.684, 9.327, 16.138], [1.963, 3.148, 16.033], [10.213, 9.863, 7.241], [10.112, 4.927, 11.048], [0.753, 3.938, 10.423], [1.187, 9.284, 5.163], [5.612, 6.157, 9.218], [1.064, 2.982, 14.697], [9.506, 5.06, 7.495], [9.57, 6.001, 9.936], [1.303, 5.65, 13.427], [5.422, 9.258, 8.081], [1.712, 4.614, 7.221], [3.032, 2.526, 6.488], [6.487, 8.022, 6.032], [5.645, 2.652, 5.97], [4.271, 7.003, 9.242], [9.346, 2.083, 5.944], [3.34, 6.514, 8.061], [2.411, 8.58, 6.035], [6.914, 4.845, 7.229], [7.653, 1.793, 11.21], [8.411, 7.38, 7.768], [0.464, 9.461, 9.672], [9.051, 10.076, 11.506], [1.385, 2.445, 10.264], [0.404, 7.352, 8.164], [8.251, 6.157, 5.445], [1.647, 2.975, 7.243], [6.047, 0.08, 5.879], [3.933, 1.262, 11.352], [5.942, 1.275, 8.215], [7.441, 3.383, 11.187], [10.173, 9.781, 5.62], [5.628, 0.018, 9.192], [8.738, 3.546, 5.461], [4.297, 0.481, 9.955], [0.667, 8.96, 8.185], [8.884, 4.009, 11.452], [5.096, 2.083, 12.076], [10.002, 3.297, 14.95], [3.895, 9.08, 18.168], [2.066, 4.426, 22.434], [9.063, 4.42, 22.44], [0.314, 0.285, 22.142], [0.32, 7.01, 23.535], [7.316, 8.204, 19.767], [5.518, 4.1, 20.361], [7.317, 5.535, 22.155], [2.023, 10.322, 18.128], [7.317, 0.286, 22.149], [5.569, 5.866, 23.966], [0.299, 3.006, 21.951], [3.816, 1.757, 23.535], [6.791, 7.014, 14.757], [2.064, 0.617, 23.952], [7.69, 7.168, 17.97], [5.563, 3.054, 23.919], [8.135, 1.894, 17.938], [2.074, 8.31, 23.898], [3.833, 8.259, 21.947], [0.31, 1.758, 23.534], [10.051, 3.963, 18.026], [3.824, 7.012, 23.534], [7.334, 9.774, 18.433], [9.07, 8.307, 23.912], [6.838, 10.432, 13.018], [2.07, 5.87, 23.958], [2.058, 3.056, 23.901], [5.57, 9.672, 22.43], [0.406, 7.957, 19.809], [9.066, 0.612, 23.96], [3.819, 0.286, 22.14], [5.574, 8.308, 23.91], [7.391, 2.839, 19.809], [3.952, 2.807, 19.852], [5.569, 4.421, 22.443], [4.155, 3.745, 18.083], [9.197, 0.302, 18.735], [2.072, 3.639, 20.195], [2.804, 8.47, 12.282], [5.561, 0.611, 23.958], [9.095, 1.665, 20.22], [1.987, 8.19, 16.624], [7.313, 1.758, 23.542], [5.592, 1.347, 16.802], [9.065, 9.671, 22.433], [5.07, 6.233, 16.506], [9.072, 5.864, 23.964], [3.824, 3.007, 21.954], [5.544, 9.398, 20.29], [3.821, 5.534, 22.15], [6.464, 0.425, 15.0], [8.101, 10.353, 15.772], [5.47, 6.968, 19.6], [7.46, 4.84, 16.091], [9.057, 3.055, 23.918], [7.312, 3.005, 21.957], [2.068, 9.676, 22.427], [2.127, 6.918, 19.767], [0.316, 5.532, 22.149], [3.755, 8.029, 19.918], [2.063, 9.457, 20.208], [0.211, 2.991, 19.692], [9.111, 4.262, 20.335], [4.484, 1.836, 14.485], [9.113, 6.934, 20.094], [8.938, 5.57, 18.625], [0.614, 1.305, 18.593], [0.314, 8.257, 21.949], [7.322, 7.012, 23.541], [5.423, 0.09, 18.343], [7.323, 8.256, 21.952], [0.912, 6.193, 14.946], [3.758, 2.397, 16.51], [6.513, 4.008, 12.357], [2.8, 0.418, 14.282], [4.035, 8.108, 16.052], [7.285, 4.406, 18.548], [3.477, 1.102, 18.856], [5.657, 3.062, 13.616], [0.573, 7.251, 16.298], [7.68, 8.31, 16.15], [0.112, 5.778, 12.315], [0.102, 6.622, 17.872], [3.359, 8.844, 14.182], [5.45, 5.315, 18.403], [2.752, 0.387, 16.376], [0.175, 9.327, 18.299], [9.038, 9.452, 20.31], [8.663, 3.17, 16.399], [9.795, 8.146, 15.794], [5.809, 1.607, 19.681], [6.994, 2.405, 14.421], [3.434, 0.01, 12.259]]}, "structure_after_r2SCAN": {"cell_angstrom": [10.5, 10.5, 29.0], "elements": "O O O O O O Si Si Si O O O Si O Si Si Si Si O O O O O Si O O O Si O O Si O O O Si O O O Si O O Si O O O O O Si Si O Si O O O O O Si O O Si O Si O Si Si Si O O Si O O O O Hf Hf O Hf Hf O O Hf O O O Hf O O O O O O O Hf O Hf O O O O O Hf Hf O O O Hf Hf Hf O Hf O Hf O O O Hf O Hf O O O O O Hf O O O O O Hf O O Hf O Hf O O O Hf O O Hf Hf O O In O In In O O V V In O O O In O O O In O O O O", "tags": "1100110000001101000110000111010110110110110000010000101110000101010101111222211212222121212221212122212221121111211212122121111222121111111122121111111111111111111111", "positions_angstrom": [[0.928, 9.396, 12.14], [1.519, 4.038, 13.323], [2.245, 6.961, 5.82], [9.739, 0.756, 5.034], [2.687, 2.36, 11.044], [6.544, 10.1, 10.345], [4.377, 3.445, 6.602], [8.325, 4.834, 6.382], [2.793, 5.748, 6.749], [3.972, 4.904, 5.97], [1.731, 2.239, 8.672], [9.006, 8.667, 5.362], [5.907, 5.691, 14.941], [4.955, 4.542, 14.209], [6.05, 4.673, 8.61], [7.488, 0.222, 11.568], [5.438, 9.182, 6.438], [8.047, 7.608, 6.159], [8.058, 1.578, 6.805], [0.787, 1.526, 13.62], [3.8, 7.902, 10.368], [2.16, 9.079, 7.571], [0.265, 2.458, 6.61], [9.608, 6.411, 8.393], [4.755, 3.789, 8.162], [6.903, 3.881, 9.685], [2.421, 6.524, 12.548], [0.023, 10.208, 11.05], [3.973, 8.956, 5.763], [0.326, 1.274, 10.731], [6.451, 1.424, 6.682], [5.598, 9.239, 15.713], [1.533, 3.064, 15.742], [10.213, 9.863, 7.241], [10.017, 4.932, 11.023], [0.663, 3.957, 10.374], [1.187, 9.284, 5.163], [5.62, 6.148, 9.217], [0.725, 2.973, 14.352], [9.506, 5.06, 7.495], [9.492, 6.014, 9.92], [1.273, 5.613, 13.232], [5.422, 9.258, 8.081], [1.712, 4.614, 7.221], [3.032, 2.526, 6.488], [6.487, 8.022, 6.032], [5.645, 2.652, 5.97], [4.298, 7.017, 9.209], [9.346, 2.083, 5.944], [3.34, 6.514, 8.061], [2.411, 8.58, 6.035], [6.914, 4.845, 7.229], [7.68, 1.778, 11.157], [8.411, 7.38, 7.768], [0.512, 9.438, 9.685], [8.957, 10.024, 11.361], [1.3, 2.465, 10.239], [0.404, 7.352, 8.164], [8.251, 6.157, 5.445], [1.647, 2.975, 7.243], [6.047, 0.08, 5.879], [3.843, 1.239, 11.182], [5.942, 1.275, 8.215], [7.392, 3.357, 11.155], [10.173, 9.781, 5.62], [5.542, 0.031, 9.166], [8.738, 3.546, 5.461], [4.127, 0.506, 9.747], [0.667, 8.96, 8.185], [8.814, 4.013, 11.456], [5.108, 1.977, 11.816], [9.681, 3.426, 14.475], [3.592, 9.023, 17.73], [1.71, 4.348, 21.956], [8.707, 4.342, 21.962], [-0.042, 0.206, 21.664], [-0.036, 6.931, 23.057], [6.98, 8.168, 19.333], [5.159, 4.075, 19.876], [6.961, 5.457, 21.677], [1.634, 10.241, 17.66], [6.961, 0.208, 21.671], [5.213, 5.788, 23.488], [-0.057, 2.928, 21.473], [3.46, 1.678, 23.057], [6.382, 7.026, 14.193], [1.708, 0.538, 23.474], [7.414, 7.159, 17.544], [5.207, 2.976, 23.442], [7.712, 1.892, 17.336], [1.718, 8.231, 23.42], [3.477, 8.18, 21.469], [-0.045, 1.68, 23.056], [9.714, 3.923, 17.563], [3.468, 6.934, 23.056], [6.899, 9.786, 18.123], [8.714, 8.229, 23.434], [6.913, 10.46, 13.052], [1.714, 5.792, 23.48], [1.702, 2.978, 23.423], [5.214, 9.593, 21.952], [0.019, 7.922, 19.355], [8.71, 0.533, 23.482], [3.463, 0.208, 21.662], [5.218, 8.23, 23.432], [7.048, 2.782, 19.31], [3.568, 2.782, 19.393], [5.213, 4.342, 21.965], [3.812, 3.712, 17.621], [8.788, 0.2, 18.051], [1.693, 3.57, 19.721], [2.672, 8.431, 12.088], [5.205, 0.533, 23.48], [8.698, 1.584, 19.599], [1.677, 8.298, 16.285], [6.958, 1.68, 23.064], [5.176, 1.22, 16.409], [8.709, 9.592, 21.955], [4.79, 6.264, 16.098], [8.716, 5.786, 23.486], [3.468, 2.929, 21.476], [5.138, 9.336, 19.862], [3.465, 5.455, 21.672], [6.545, 0.401, 15.027], [8.158, 10.21, 15.871], [5.131, 6.926, 19.139], [7.203, 5.018, 15.619], [8.701, 2.976, 23.44], [6.956, 2.926, 21.479], [1.712, 9.597, 21.949], [1.754, 6.852, 19.341], [-0.04, 5.454, 21.671], [3.389, 7.927, 19.467], [1.702, 9.389, 19.703], [-0.156, 2.878, 19.189], [8.748, 4.171, 19.856], [4.013, 2.03, 14.048], [8.768, 6.847, 19.682], [8.609, 5.517, 18.201], [0.243, 1.222, 18.051], [-0.042, 8.179, 21.471], [6.966, 6.933, 23.064], [5.012, 0.069, 18.059], [6.967, 8.178, 21.474], [1.015, 6.148, 14.768], [3.386, 2.367, 16.097], [6.389, 3.965, 12.25], [2.388, 0.385, 13.902], [3.825, 8.142, 15.738], [6.952, 4.364, 18.046], [3.081, 1.052, 18.451], [5.375, 3.005, 13.416], [0.35, 7.245, 15.945], [7.477, 8.081, 15.65], [-0.008, 5.839, 12.257], [-0.217, 6.581, 17.453], [3.127, 8.808, 13.934], [5.118, 5.265, 17.955], [2.466, 0.365, 15.956], [-0.208, 9.231, 17.773], [8.736, 9.374, 19.787], [8.318, 3.287, 15.918], [9.548, 7.908, 15.192], [5.424, 1.595, 19.296], [6.663, 2.411, 14.392], [3.35, -0.033, 12.048]]}, "run_times": ["melt and quench of 2 cells with the learned potential PET-MAD, 64 runs (166 atoms): 2,128 to 5,548 s each on 4 vCPUs (AMD EPYC, Intel Xeon).", "r²SCAN relaxation, 127 runs (166 atoms): 118 to 1,987 s each on 16 vCPUs (AMD EPYC, Intel Xeon).", "HSE06 single point, 4 runs (166 atoms): 522 to 996 s each on 16 vCPUs (AMD EPYC, Intel Xeon)."]}